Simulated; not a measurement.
{"material": "amorphous Zr₂Al₂O₇", "defect": "interstitial B", "method": "These results are calculated by density functional theory, in the hybrid HSE06 unless a key names another functional. The film is modelled by 6 periodic cells, with no surface, which were chosen from 8 for a low energy and a wide gap. First the learned potential PET-MAD-S 1.6 quenched them from the melt at about 60 K/ps, with springs to keep hot anions from pairing. r²SCAN then aged each by keeping whichever of over 100 local disturbances lowered it, and r²SCAN+rVV10 relaxed it to zero stress. Plain r²SCAN then relaxed its atoms once more. Each site is a random hollow of a cell. The film only relaxes about the defect, and isn't melted or annealed with it, so an impurity that was there during growth may be bonded otherwise. The search can move the defect by a bond or more, and to another place at each charge. Our plane-wave PAW DFT code relaxed each charge at fixed volume and spin, first in r²SCAN (500 eV) from distorted starts and from the neighbouring charges' structures, and then in HSE06 (450 eV) from the best of those, at Γ. Spin–orbit coupling and zero-point motion are left out. Charged cells have Kumagai and Oba's correction, and vertical levels that of Gake et al., both in our own code, with the film's dielectric constants from perturbation theory in r²SCAN, at Γ in one to three of its cells.", "known_error": "In our tests, mostly on vacancies, H and main-group guests in oxides and nitrides, a site's thermodynamic level in HSE06 moved by 0.05 eV in VASP at the same structures (root mean square), by 0.2 in a cell four times as large, and by 0.2 with 60% more starts, which moved a mean of six sites by 0.1. Most hardly moved, and a few by 1 eV or more. Those starts moved HSE06's vertical levels by 0.4 eV, and formation energies in both HSE06 and r²SCAN by 0.2, apart from two sites in Si₃N₄. Where we compared them, HSE06's gaps of such cells lay from about 1.5 eV under measured ones (SiO₂ and AlN) to about 1 over (Nb₂O₅), so whether a level near an edge is in a real film's gap isn't settled.", "check_against_measurements": "In HSE06, eleven vertical levels in amorphous oxides were 0.9 eV from measured absorption, photoemission and detrapping energies (root mean square), which misses our bar of 0.6, though an absorption also has the attraction that these leave out. The error in a change was 1.2 eV, against 2.1 for predicting none. HSE06's thermodynamic levels in two silicate glasses failed against redox potentials in melts: under 80% of pairs were in order, and changes were worse than predicting none. A melt compensates each charge and these cells don't, and the errors follow the defect's charge, by about 1 eV for each unit.", "definitions": "A level is the Fermi level at which two relaxed charges are equal in energy, whatever barrier lies between them. A vertical level keeps the atoms of its first charge, and has no attraction between electron and hole. Each method's edges are its own highest filled and lowest empty levels of the same cell with nothing added. They can be tail states, and they and the film's own traps can lie on the miscoordinated atoms that a fast quench leaves. U is the level at which a charge gains an electron less that at which it loses one. It is given only at sites where every carrier is on or beside the defect, and the spin on the B changes in both steps with no bond between anions made or broken, so its mean needn't be the difference of the mean levels. A carrier counts as spread if under about half of it lies in a sphere of 15 atoms' volume. So small a cell can't hold a shallow, hydrogen-like state. A state with no unpaired electron is spin-restricted. Each method has its own state of each charge, which is the lowest that it found, except that one with a spread carrier has to be 0.7 eV lower to count, and one with a carrier trapped elsewhere 0.5 eV. Charges that weren't tried can be lower, as the film itself can trap further carriers. A bond is any contact within 0.45 Å of the covalent radii's sum that no third atom bridges at over 80°. Formation energies have the Fermi level at the method's own valence edge, and exchange atoms with α-rhombohedral B. They leave out what the glass itself gained, where undoing the defect shows a gain. If the B held all the change, its formal valence would be the charge. An atom's spin or share is that in its Voronoi cell.", "charges_tried": ["+3", "+2", "+1"], "site": "4 of 6", "place_angstrom": [10.76, 4.51, 5.05], "the_host_cells_atoms_by_number_of_bonds_in_r2scan": {"Al": {"4": 10, "5": 8, "6": 2}, "O": {"2": 2, "3": 54, "4": 13, "5": 1}, "Zr": {"5": 1, "6": 8, "7": 10, "8": 1}}, "structure_before_relaxing_made_from_the_r2scan_host": {"lattice_angstrom": [[10.825, 0.363, -0.146], [0.36, 10.8, 0.11], [-0.147, 0.114, 10.931]], "positions_angstrom": {"Al1": [8.62, 1.6, 8.9], "Al2": [7.58, 10.21, 0.3], "Al3": [9.9, 3.07, 6.56], "Al4": [7.28, 7.01, 9.49], "Al5": [2.55, 7.29, 1.94], "Al6": [4.23, 2.61, 1.33], "Al7": [7.4, 5.77, 1.21], "Al8": [0.47, 0.32, 7.69], "Al9": [0.63, 0.97, 4.49], "Al10": [3.41, 1.1, 4.15], "Al11": [5.43, 6.5, 3.53], "Al12": [4.3, 4.5, 7.26], "Al13": [2.96, 9.18, 3.81], "Al14": [6.0, 3.12, 3.83], "Al15": [-0.04, 1.85, 0.77], "Al16": [7.26, 8.46, 2.86], "Al17": [5.66, 9.37, 5.38], "Al18": [8.4, 4.58, 8.65], "Al19": [2.14, 2.72, 6.81], "Al20": [8.94, 8.15, 7.1], "O21": [10.21, 2.54, 4.97], "O22": [6.53, 9.32, 1.5], "O23": [3.67, 8.76, 9.24], "O24": [0.43, 10.71, 1.55], "O25": [4.21, 10.71, 0.08], "O26": [4.81, 0.51, 8.17], "O27": [4.79, 2.16, 4.75], "O28": [2.15, 1.82, 5.27], "O29": [8.53, 4.0, 7.0], "O30": [3.69, 6.69, 3.3], "O31": [4.61, 6.11, 6.29], "O32": [0.76, 6.1, 5.64], "O33": [2.18, 10.78, 3.63], "O34": [6.29, 4.76, 0.22], "O35": [-0.23, 4.74, 3.29], "O36": [3.4, 4.2, 1.33], "O37": [8.05, 9.9, 3.7], "O38": [4.32, 10.17, 4.61], "O39": [8.63, 4.89, 4.64], "O40": [10.26, 11.22, 3.91], "O41": [4.17, 5.38, 8.77], "O42": [3.5, 7.03, 0.4], "O43": [6.34, 9.62, 10.0], "O44": [1.32, 6.0, 1.52], "O45": [7.97, 8.26, 8.53], "O46": [9.11, 2.29, 1.45], "O47": [7.23, 1.41, 7.67], "O48": [8.36, 7.0, 5.92], "O49": [5.66, 8.69, 7.03], "O50": [9.15, 9.68, 1.04], "O51": [2.59, 8.17, 5.22], "O52": [3.8, 2.76, 7.63], "O53": [1.46, 5.86, 9.66], "O54": [1.82, 1.6, 0.18], "O55": [6.36, 6.85, 2.08], "O56": [3.65, 8.99, 2.11], "O57": [10.57, 7.65, 7.48], "O58": [10.7, 8.15, 10.39], "O59": [1.82, 1.35, 8.07], "O60": [0.53, 3.49, 7.22], "O61": [8.59, 10.71, 9.57], "O62": [8.31, 6.47, 10.85], "O63": [1.35, 8.34, 2.83], "O64": [5.57, 7.18, 9.95], "O65": [4.28, 2.88, 10.47], "O66": [8.04, 4.44, 2.07], "O67": [5.87, 3.84, 6.74], "O68": [10.41, 8.63, 4.76], "O69": [6.79, 1.08, 0.3], "O70": [8.05, 3.19, 9.64], "O71": [8.78, 9.86, 6.69], "O72": [3.44, 1.49, 2.39], "O73": [2.33, 7.25, 7.62], "O74": [7.53, 2.31, 4.31], "O75": [1.0, 10.54, 6.13], "O76": [5.95, 4.93, 4.22], "O77": [0.12, 3.72, 0.63], "O78": [2.59, 4.58, 6.71], "O79": [10.08, 1.5, 10.01], "O80": [9.78, 1.59, 7.48], "O81": [2.48, 4.45, 4.0], "O82": [8.9, 7.62, 2.83], "O83": [6.11, 8.03, 4.27], "O84": [0.55, 2.24, 2.78], "O85": [1.88, 9.37, 0.04], "O86": [9.94, 5.39, 8.88], "O87": [7.17, 5.76, 8.25], "O88": [0.75, 9.53, 8.53], "O89": [5.77, 2.88, 2.13], "O90": [6.55, 10.82, 5.9], "Zr91": [4.49, 7.41, 8.03], "Zr92": [0.79, 5.48, 7.75], "Zr93": [1.76, 7.99, 9.61], "Zr94": [8.18, 0.37, 4.97], "Zr95": [7.35, 2.85, 0.66], "Zr96": [2.52, 10.81, 1.46], "Zr97": [4.41, 5.19, -0.19], "Zr98": [9.41, 3.4, 3.21], "Zr99": [10.46, 10.26, 10.58], "Zr100": [5.48, 1.82, 6.74], "Zr101": [9.79, 6.57, 4.32], "Zr102": [1.53, 4.06, 2.33], "Zr103": [7.21, 5.27, 6.0], "Zr104": [2.76, 5.99, 5.14], "Zr105": [10.26, 9.55, 2.82], "Zr106": [10.56, 6.12, 10.76], "Zr107": [4.77, 8.91, 11.19], "Zr108": [3.39, 1.39, 9.45], "Zr109": [0.95, 8.51, 6.37], "Zr110": [7.04, 10.16, 8.16], "B111": [10.76, 4.51, 5.05]}}, "gap_in_hse06_ev": 5.17, "gap_in_r2scan_ev": 4.0, "levels": [{"charges": "+3/+2", "above_valence_edge_in_hse06_ev": 4.01, "below_conduction_edge_in_hse06_ev": 1.16, "above_valence_edge_in_r2scan_ev": 3.15}, {"charges": "+2/+1", "above_valence_edge_in_hse06_ev": 3.55, "below_conduction_edge_in_hse06_ev": 1.63, "above_valence_edge_in_r2scan_ev": 2.79}, {"charges": "+3/+1", "above_valence_edge_in_hse06_ev": 3.78, "below_conduction_edge_in_hse06_ev": 1.39, "above_valence_edge_in_r2scan_ev": 2.97}], "vertical_levels": [{"from_charge": "+2", "to_charge": "+3", "above_valence_edge_in_hse06_ev": 2.28, "below_conduction_edge_in_hse06_ev": 2.89}, {"from_charge": "+2", "to_charge": "+1", "above_valence_edge_in_hse06_ev": 4.78, "below_conduction_edge_in_hse06_ev": 0.39}, {"from_charge": "+1", "to_charge": "+2", "above_valence_edge_in_hse06_ev": 1.99, "below_conduction_edge_in_hse06_ev": 3.18}], "u_by_charge_in_hse06_ev": {"+2": -0.47}, "gained_by_the_glass_itself_in_r2scan_ev": 0.05, "states_in_hse06": [{"charge": "+3", "unpaired_electrons": 0, "lowest_of_the_charges_tried_at_fermi_levels": "below 3.78 eV", "formation_energy_in_r2scan_ev": -7.81, "correction_included_in_hse06_ev": 0.96, "bonds_of_the_added_B": "O at 1.36, O at 1.37, O at 1.37 Å", "unpaired_electrons_tried_in_either_method": [0], "starts": {"HSE06": 1, "r²SCAN": 14}, "largest_force_ev_per_angstrom": 0.018, "relaxed_positions_of_atoms_that_moved_over_0.15_angstrom": {"Al6": [4.89, 1.55, 1.05], "Al7": [7.56, 5.95, 1.47], "Al15": [-0.1, 1.82, 0.63], "Al16": [7.26, 8.61, 2.94], "Al20": [8.81, 8.09, 7.16], "O21": [10.31, 2.68, 5.0], "O25": [4.32, 10.83, 0.3], "O26": [4.81, 0.48, 8.02], "O34": [6.6, 4.73, 0.03], "O35": [-0.36, 5.01, 3.12], "O36": [3.46, 4.47, 1.17], "O37": [8.21, 9.89, 3.69], "O40": [10.24, 11.39, 3.94], "O42": [3.39, 7.16, 0.34], "O43": [6.25, 9.77, 9.99], "O44": [1.22, 6.14, 1.8], "O48": [8.19, 7.03, 5.89], "O54": [1.75, 1.64, 0.4], "O55": [5.86, 6.5, 1.73], "O57": [10.44, 7.55, 7.39], "O58": [10.81, 8.16, 10.52], "O62": [8.41, 6.53, 10.95], "O63": [1.45, 8.61, 2.69], "O65": [4.31, 2.6, 10.48], "O68": [10.4, 8.6, 4.54], "O69": [6.6, 1.05, 0.58], "O77": [0.37, 3.72, 0.68], "O79": [10.15, 1.45, 9.88], "O81": [1.95, 4.69, 3.56], "O82": [8.31, 7.18, 2.77], "O83": [6.03, 8.05, 4.13], "O84": [0.61, 2.29, 2.92], "O85": [1.9, 9.56, -0.09], "Zr96": [2.47, 10.65, 1.5], "Zr97": [4.71, 5.33, -0.04], "Zr101": [9.59, 6.67, 4.37], "Zr102": [2.14, 3.17, 1.74], "Zr105": [10.31, 9.82, 2.79], "Zr108": [3.48, 1.26, 9.31], "B111": [11.78, 5.66, 2.71]}}, {"charge": "+2", "unpaired_electrons": 1, "carriers": "on or beside the defect", "formation_energy_in_r2scan_ev": -4.66, "correction_included_in_hse06_ev": 0.44, "bonds_of_the_added_B": "O at 1.41, O at 1.41, O at 1.42 Å", "atoms_with_most_spin": [{"atom": "B111", "spin": 0.34}, {"atom": "Zr104", "spin": 0.14, "from_the_added_atom_angstrom": 2.7, "bonds": "O at 2.06, O at 2.11, O at 2.12, O at 2.12, O at 2.14, O at 2.27 Å"}, {"atom": "Zr101", "spin": 0.13, "from_the_added_atom_angstrom": 2.7, "bonds": "O at 2.06, O at 2.08, O at 2.12, O at 2.15, O at 2.16, O at 2.17 Å"}], "other_minima": [{"uncorrected_energy_over_this_in_hse06_ev": 0.16, "unpaired_electrons": 1}], "unpaired_electrons_tried_in_either_method": [1], "starts": {"HSE06": 2, "r²SCAN": 29}, "largest_force_ev_per_angstrom": 0.028, "relaxed_positions_of_atoms_that_moved_over_0.15_angstrom": {"Al6": [4.86, 1.58, 1.05], "Al7": [7.57, 5.97, 1.48], "Al15": [-0.11, 1.82, 0.63], "Al16": [7.26, 8.6, 2.93], "Al20": [8.82, 8.08, 7.16], "O21": [10.3, 2.68, 4.99], "O25": [4.31, 10.85, 0.3], "O26": [4.82, 0.49, 7.99], "O31": [4.45, 6.18, 6.29], "O32": [0.62, 6.04, 5.74], "O34": [6.58, 4.73, 0.0], "O35": [-0.36, 4.94, 3.05], "O36": [3.49, 4.43, 1.14], "O40": [10.23, 11.38, 3.95], "O42": [3.39, 7.17, 0.33], "O43": [6.24, 9.79, 9.99], "O44": [1.26, 6.07, 1.74], "O51": [2.43, 8.11, 5.19], "O54": [1.74, 1.67, 0.42], "O55": [5.87, 6.5, 1.74], "O58": [10.8, 8.18, 10.54], "O63": [1.42, 8.59, 2.67], "O65": [4.34, 2.6, 10.45], "O68": [10.4, 8.63, 4.58], "O69": [6.58, 1.05, 0.59], "O77": [0.32, 3.7, 0.65], "O79": [10.14, 1.45, 9.88], "O81": [1.96, 4.6, 3.55], "O82": [8.34, 7.19, 2.75], "O83": [6.03, 8.04, 4.13], "O85": [1.89, 9.57, -0.08], "Zr97": [4.71, 5.33, -0.07], "Zr102": [2.07, 3.26, 1.76], "Zr104": [2.56, 5.98, 5.04], "Zr105": [10.3, 9.81, 2.8], "Zr108": [3.5, 1.26, 9.3], "B111": [11.79, 5.76, 2.8]}}, {"charge": "+1", "unpaired_electrons": 0, "carriers": "on or beside the defect", "lowest_of_the_charges_tried_at_fermi_levels": "above 3.78 eV", "formation_energy_in_r2scan_ev": -1.86, "correction_included_in_hse06_ev": 0.12, "bonds_of_the_added_B": "O at 1.46, O at 1.48, O at 1.49 Å", "unpaired_electrons_tried_in_either_method": [0, 2], "starts": {"HSE06": 1, "r²SCAN": 42}, "largest_force_ev_per_angstrom": 0.024, "relaxed_positions_of_atoms_that_moved_over_0.15_angstrom": {"Al6": [4.85, 1.59, 1.07], "Al7": [7.58, 5.98, 1.51], "Al20": [8.84, 8.07, 7.18], "O21": [10.32, 2.69, 4.98], "O25": [4.31, 10.86, 0.29], "O26": [4.84, 0.5, 8.0], "O32": [0.57, 6.04, 5.84], "O34": [6.58, 4.73, -0.02], "O35": [-0.38, 4.88, 2.98], "O36": [3.53, 4.38, 1.11], "O40": [10.22, 11.38, 3.96], "O42": [3.39, 7.16, 0.34], "O43": [6.24, 9.78, 10.0], "O44": [1.31, 5.95, 1.7], "O47": [7.27, 1.33, 7.53], "O51": [2.4, 8.1, 5.18], "O54": [1.73, 1.7, 0.44], "O55": [5.88, 6.49, 1.75], "O58": [10.81, 8.19, 10.57], "O60": [0.57, 3.48, 7.37], "O62": [8.39, 6.55, 10.96], "O63": [1.4, 8.56, 2.64], "O65": [4.38, 2.59, 10.43], "O68": [10.41, 8.63, 4.59], "O69": [6.56, 1.04, 0.61], "O78": [2.59, 4.54, 6.53], "O81": [1.96, 4.49, 3.55], "O82": [8.36, 7.19, 2.75], "O83": [6.02, 8.03, 4.14], "O85": [1.89, 9.6, -0.07], "Zr97": [4.71, 5.33, -0.08], "Zr102": [1.98, 3.37, 1.74], "Zr104": [2.42, 5.94, 4.94], "Zr105": [10.3, 9.79, 2.81], "Zr108": [3.52, 1.26, 9.3], "B111": [11.78, 5.82, 2.9]}}]}